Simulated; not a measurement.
{"formula": "LaZrSbO6", "space_group": "P312", "property": "band gap under pressure", "method": {"name": "r²SCAN, from cells of slightly less and more volume with the shape and atoms relaxed, at 0 K", "program": "dft", "known_error": "In our tests of r²SCAN on nine mostly stiff crystals without moments, the gap's dE/d ln V was on average 1.0 eV from the measured one and its dE/dP 7 meV per GPa, though a soft crystal's error per GPa can be many times that."}, "notes": ["The slopes leave out spin–orbit coupling, which can change them.", "The remaining notes are on the crystal's structure and ground state.", "The gap in r²SCAN is typically 20 to 30% too narrow, by our tests."], "caution": "Some of these results are doubtful; see the notes after them.", "structure": {"cell": {"a": 5.419, "c": 5.141}, "sites": [["La", "1a", 0, 0, 0], ["Zr", "1d", "1/3", "2/3", 0.5], ["Sb", "1f", "2/3", "1/3", 0.5], ["O", "6l", 0.3749, 0.0154, 0.2846]], "relaxed_in": "r²SCAN", "starting_structure": "a calculated one, made by putting other elements into a structure from the Materials Project or the Crystallography Open Database and relaxing it with the learned potential PET-OMat"}, "values": {"gap_slope_with_pressure_meV_per_GPa": null, "gap_slope_with_log_volume_eV": null, "least_direct_gap_slope_with_log_volume_eV": -2.47, "hydrostatic_bulk_modulus_GPa": 130}, "ground_state": {"method": "r²SCAN", "program": "dft", "energy_above_hull_meV_per_atom": 50, "band_gap_eV": 3.98, "band_gap_with_spin_orbit_eV": 3.98, "magnetic_order": "none"}, "notes_on_the_results": {"notes": ["With 2% less and more volume (steps of 0.02 in ln V), and the shape and atoms relaxed, the pressure changes by +2.70 and −2.50 GPa, which is a bulk modulus of 130 GPa. Each 1% of volume changes a by 0.18% and c by 0.63%.", "The r²SCAN gap changes by +49 meV when squeezed and by −58 meV when stretched. Those make no single slope, as the top of the valence bands moves to another k-point when stretched. The squeezed side alone gives a dE/d ln V of −2.43 eV and the stretched side −2.91, and neither counts as a result.", "The least direct gap changes by +49 meV when squeezed and by −50 meV when stretched, so its dE/d ln V is −2.47 eV and its dE/dP is 19.0 meV per GPa."]}, "run_times": {"this_property": ["r²SCAN relaxation in a fixed cell, 5 runs (9 atoms, 392 k-points): from 5 s (1 step) to 11 s (4 steps) on 16 vCPUs (AMD EPYC), summing to 42 s.", "r²SCAN single point with band energies, 3 runs (9 atoms, 81 k-points): from 7 s (bands at 38 k-points) to 7 s (bands at 39 k-points) on 4 vCPUs (AMD EPYC), summing to 21 s.", "Together these used 13 vCPU-minutes."]}}